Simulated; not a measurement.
{"formula": "Y8IrAu2", "space_group": "C2/m", "property": "orbital make-up of the electronic states", "method": {"name": "r²SCAN, with Löwdin's projections of the states", "program": "our DFT code", "known_error": "In our tests on 61 crystals, our DFT code and VASP agreed within 0.05 eV on a centre and 1 point on a share nine times in ten, but another choice of orbitals often changes a share by 10 to 60% of itself, and typically moves a centre by 0.1 eV, or by 0.3 for an early metal's d and 0.7 for a metal's p."}, "notes": ["Our DFT code projects the states on free atoms' orbitals, made orthogonal by Löwdin's method, and our own script averages over energy, so counts and shares are approximate.", "A shell's centre is the mean energy of the middle 80% of its filled states, over all its element's atoms, and its marks are the means around their 10% and 90% points. Its count includes its share of the bonds, so a formally empty shell has one too.", "Energies are from the Fermi level, and states are counted down to −12 eV, or −17 for Y 4d. A shell may have gaps between its marks, so its centre is a mean and needn't be a level. Weight in a distant band can pull a mark far out, and the centre too.", "Densities of states are of both spins, and are converged to about 5%, except beside narrow peaks and in dips. Those at the Fermi level are averaged over about 0.1 eV, so beside a steep edge they take in its tail.", "The rest of the states lies in shells that aren't named, such as most elements' outer s, or in no orbital, as between the atoms. Most metals' empty p shells aren't projected on, so their neighbours' counts and shares take in part of that weight.", "The d shell of Y is wide enough to take in part of the neighbours' states, so its weight in the filled states and at the Fermi level can be too high.", "These states are calculated without spin–orbit coupling, which would split Au 5d and Ir 5d."], "caution": "The crystal's structure or ground state is in some doubt; see the notes after the results.", "values": {"filled_shells": {"Y 4d": {"electrons_per_atom": 2.1, "centre_eV": -1.56, "lower_mark_eV": -4.4, "upper_mark_eV": -0.3}, "Ir 5d": {"electrons_per_atom": 8.0, "centre_eV": -2.79, "lower_mark_eV": -3.1, "upper_mark_eV": -2.1}, "Au 5d": {"electrons_per_atom": 9.5, "centre_eV": -5.04, "lower_mark_eV": -5.2, "upper_mark_eV": -4.8}}, "states_at_the_fermi_level_per_eV_per_atom": 0.54, "mean_states_per_eV_per_atom_in_ranges_from_the_fermi_level": {"−1.5 to 0 eV": 0.78, "−0.3 to 0 eV": 0.77, "0 to 0.3 eV": 0.56, "0 to 1.5 eV": 1.09}, "shares_at_the_fermi_level_percent": {"Y 4d": 76, "Ir 5d": 2, "Au 5d": 2, "the rest": 20}, "states_at_the_fermi_level_per_eV_per_atom_of_its_element": {"Y 4d": 0.57, "Ir 5d": 0.13, "Au 5d": 0.053}}, "structure": {"cell": {"a": 17.571, "b": 5.128, "c": 6.804, "beta": 106.33}, "sites": [["Y", "4i", 0.0891, 0, 0.4331], ["Y", "4i", 0.162, 0, 0.9677], ["Y", "4i", 0.2975, 0, 0.6834], ["Y", "4i", 0.4688, 0, 0.2061], ["Ir", "2a", 0, 0, 0], ["Au", "4i", 0.3134, 0, 0.2777]], "relaxed_in": "r²SCAN", "starting_structure": "a calculated one from the Alexandria database"}, "ground_state": {"method": "r²SCAN", "program": "our DFT code", "energy_above_hull_meV_per_atom": 46, "magnetic_order": "antiferromagnetic", "kind_of_order_is_decided_in_this_method": false}, "notes_on_the_results": {"notes": ["Within 1.5 eV of the Fermi level the density of states, per eV and atom and averaged over about 0.1 eV, is highest (1.60) at +1.35 eV. Within 1.5 eV of the Fermi level it is lowest (0.32) at the lower end of that range.", "The remaining notes are on the crystal's structure and ground state.", "The magnetic order is undecided, since the lowest states are too close to rank with confidence. Only some starts reach its moments, and DFT often gives such a metal moments that the real one lacks, so this one's may not be real."]}, "run_times": {"this_property": ["Our DFT code, r²SCAN single point with density of states, 2 runs (22 atoms, 5×5×5 k-mesh, 576-point k-mesh for the density of states, spin-polarised): 5.8 to 6.0 min each on 16 vCPUs (AMD EPYC)."]}}